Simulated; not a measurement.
{"formula": "ZrRh4Zn2Ge", "space_group": "P4/mmm", "property": "optical response and colour of a metal", "method": {"name": "r²SCAN", "program": "dft", "known_error": "In our tests on 21 metals, its reflectance near 633 nm missed the measured one by 4 percentage points in the median, but by 19 to 28 in copper, TiN and AuAl₂, and in an earlier test by 38 in VN."}, "notes": ["The spectrum is that of independent particles, without local fields or spin–orbit coupling. The free electrons' damping isn't calculated, but taken as 0.1 eV. The transitions between bands are smeared by 0.1 eV, and their lifetimes, which would smooth peaks and dips, are left out.", "A reflectance is a flat surface's at normal incidence, and the colour is that of its mirror reflection in daylight. They and ε are means over polarisations. The film is free-standing and has that mean ε, and the sunlight is AM1.5G. The sphere is far smaller than the wavelength, and a value for a range is a mean over photon energy. The dip is the lowest clear local minimum from 390 to 750 nm, and its place is only rough.", "The lowest plasmon is taken as the first energy at which ε₁ rises through zero with an ε₂ under 2, or under 5 if that zero is sharp. The strongest peak of energy loss can lie far higher. Over 8 eV ε₁ often grazes zero, so the plasmon can be many eV wide, and another zero could have counted. Its energy hasn't been tested against measurement."], "structure": {"cell": {"a": 4.214, "c": 6.46}, "sites": [["Zr", "1a", 0, 0, 0], ["Rh", "4i", 0, 0.5, 0.2684], ["Zn", "1b", 0, 0, 0.5], ["Zn", "1c", 0.5, 0.5, 0], ["Ge", "1d", 0.5, 0.5, 0.5]], "relaxed_in": "r²SCAN", "starting_structure": "a calculated one from the Open Quantum Materials Database"}, "values": {"unscreened_plasma_energy_of_free_electrons_eV": 3.21, "least_unscreened_plasma_energy_over_polarisations_eV": 2.9, "polarisation_of_plasmon_and_onset": "along c", "lowest_plasmon_eV": 17.28, "interband_onset_eV": null, "reflectance_percent": {"450 nm": 54, "550 nm": 53, "633 nm": 50, "650 nm": 49}, "permittivity_at_633_nm": {"ε1": 14, "ε2": 21}, "dip_in_reflectance": {"wavelength_nm": 670, "reflectance_percent": 48}, "interband_ε2": {"0.5 eV": 16, "0.75 eV": 44, "1 eV": 28, "1.25 eV": 25, "1.5 eV": 25, "2 eV": 22, "3 eV": 17, "5 eV": 11}, "colour_CIELAB": {"L*": 78, "a*": -2, "b*": -1, "C*": 2}, "sunlight_absorbed_by_an_opaque_piece_percent": 46, "daylight_through_a_10_nm_film_percent": 17, "width_of_hyperbolic_range_eV": 0.0, "absorption_of_a_small_sphere_in_water_um2_per_um3": {"400 to 700 nm": 11, "700 to 1350 nm": 4.3}, "mean_interband_ε2_from_800_to_2500_nm": 30}, "ground_state": {"method": "r²SCAN", "program": "dft", "energy_above_hull_meV_per_atom": 0, "magnetic_order": "none"}, "notes_on_the_results": {"notes": ["The free electrons' plasma energy is 3.21 eV (2.9 across c and 3.7 along c). The plasmon is given for light polarised along c, where the crystal conducts best. That polarisation's ε₁ first rises through zero at 0.44 eV, but with an ε₂ of 22 that is too damped to count as a plasmon. The lowest zero that is sharp, or has little loss, is the plasmon at 17.28 eV.", "Up to 8 eV, the mean ε₂ of the transitions between bands has local peaks of 44 at 0.8 eV and 26 at 2.4 eV. For light polarised along c, the ε₂ of the transitions between bands is already over 1 at 0.3 eV, the lowest energy that is looked at, so no onset is given. A clear window, in which it stays under 1 just above the plasmon, is looked for only where the plasmon lies under 5 eV.", "At 633 nm, depending on the polarisation, it reflects 51% across c and 48% along c, a contrast of 3 points.", "The absorption of a small sphere of it in water has no strong, clear peak between 0.5 and 5 eV, but rises to 47 μm² per μm³ by 5 eV. The sphere's plasmon needs ε₁ near −3.5 and a small ε₂.", "From 2.68 eV to 3.38 eV, ε₁ is negative for one polarisation and positive for another, and that is the widest of several such stretches. But to count as hyperbolic it has to be larger in size than ε₂ in both, and no such range is 0.05 eV wide. Within that stretch it comes nearest at 3.12 eV, where ε is 2.0 + 17i across c and −1.8 + 15i along c."]}, "run_times": {"this_property": ["r²SCAN single point with independent-particle optics (8 atoms, 500 k-points, 61 empty bands): 16 min on 4 vCPUs (AMD EPYC)."]}}